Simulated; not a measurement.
{"formula": "KPbGeBr5", "space_group": "C2/c", "property": "Bader charges", "method": {"name": "r²SCAN+rVV10, with Bader's analysis of the density", "program": "our DFT code", "known_error": "In our tests on over 100 crystals, our DFT code's and VASP's mean charges of an element differed by 0.01 e in the median, and by about 0.3 e at most, in perchlorates, where our DFT code's match a calculation with all the electrons."}, "notes": ["Sites are numbered by element in the order of the structure's list, and are given only where an element's atoms differ by 0.05 e or more.", "A Bader charge is not an oxidation state: in a salt it's usually smaller, and in an alloy it also counts how the atoms share the space.", "Our own script averages the atoms' charges, and gives any maximum of the density on a bond between two like atoms of a non-metal or metalloid to those atoms.", "The values leave out spin–orbit coupling.", "The remaining notes are on the crystal's structure and ground state.", "Without spin–orbit coupling, the gap in r²SCAN+rVV10 of a halide of Tl or Pb is typically about 10% too narrow.", "With spin–orbit coupling a gap in r²SCAN+rVV10 is usually too narrow, so it needn't be nearer the real one than the gap without."], "structure": {"cell": {"a": 10.559, "b": 11.395, "c": 10.231, "beta": 113.11}, "sites": [["K", "4e", 0, 0.089, 0.25], ["Pb", "4c", 0.25, 0.25, 0], ["Ge", "4e", 0, 0.4923, 0.25], ["Br", "4e", 0, 0.8061, 0.25], ["Br", "8f", 0.0103, 0.3386, 0.0749], ["Br", "8f", 0.2132, 0.0069, 0.0975]], "relaxed_in": "r²SCAN+rVV10", "starting_structure": "a calculated one from the Alexandria database"}, "values": {"mean_charges_e": {"K": 0.87, "Pb": 1.2, "Ge": 1.0, "Br": -0.61}, "charges_of_unlike_sites_e": {"Br1": -0.64, "Br2": -0.57, "Br3": -0.64}, "mean_basin_volumes_Å3": {"K": 22.6, "Pb": 25.6, "Ge": 20.6, "Br": 39.9}}, "ground_state": {"method": "r²SCAN+rVV10", "program": "our DFT code", "energy_above_hull_meV_per_atom": 66, "magnetic_order": "none"}, "notes_on_the_results": {"notes": ["The basins leave out 5% of the cell, where the density is under 0.001 electrons per bohr³."]}, "run_times": {"this_property": ["Our DFT code, r²SCAN+rVV10 single point with Bader charges (16 atoms, 96 k-points): 18 s on 16 vCPUs (Intel Xeon)."]}}